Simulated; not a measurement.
{"formula": "Ba4Ir3O10", "space_group": "Cmce", "property": "vacancy", "of": {"defect": "Ir vacancy", "site": ["Ir", "4a", 0, 0, 0], "charge": 0}, "method": {"name": "r²SCAN supercell, relaxed in a fixed cell", "program": "dft", "known_error": "In 25 pure metals the vacancy's energy was 0.3 eV from the measured one on average and up to 1.1 eV off; no alloy or metallic compound was checked, and of magnetic compounds only two oxides, whose O vacancies were 0.3 and 0.9 eV too high."}, "notes": ["It is in a ferromagnetic supercell of 102 atoms that repeats every 10.9 Å.", "In the compound the chemical potential of Ir is at most its element's, and wherever it is lower, the vacancy costs less by as much.", "An element's sites are numbered in the order in which the structure lists them.", "The values leave out spin–orbit coupling.", "The remaining notes are on the crystal's structure and ground state.", "Without a U, r²SCAN can turn an insulating oxide or halide with moments into a metal.", "r²SCAN can give a metal moments that are too large, or that the real one lacks, and can choose the wrong order."], "caution": "The crystal's structure or ground state is in some doubt; see the notes after the results.", "values": {"formation_energy_with_its_atom_put_in_its_element_eV": 0.56, "the_same_with_no_atom_moved_eV": 3.22, "element_as": "fcc Ir (space group Fm-3m)", "change_of_net_moment_muB": 5.0}, "structure": {"cell": {"a": 5.775, "b": 13.263, "c": 13.263}, "sites": [["Ba", "8f", 0, 0.0392, 0.3606], ["Ba", "8f", 0, 0.2425, 0.1197], ["Ir", "4a", 0, 0, 0], ["Ir", "8f", 0, 0.121, 0.8514], ["O", "8e", 0.25, 0.3925, 0.25], ["O", "8f", 0, 0.0393, 0.1484], ["O", "8f", 0, 0.2309, 0.339], ["O", "16g", 0.2292, 0.1125, 0.9671]], "relaxed_in": "r²SCAN", "starting_structure": "a measured one from the Crystallography Open Database"}, "ground_state": {"method": "r²SCAN", "program": "dft", "energy_above_hull_meV_per_atom": 0, "magnetic_order": "ferromagnetic", "kind_of_order_is_decided_in_this_method": false}, "notes_on_the_results": {"notes": ["Of the sites that DFT relaxed, the cheapest is Ir1.", "Relaxing moves the nearest atoms: 6 O by 0.10 Å outwards on average.", "A learned potential (PET-OMat) finds the crystal itself ready to distort, which may be its own error, so DFT started from the undistorted crystal. Other minima weren't looked for, and one may be lower. Also relaxed: Ir2, 1.42 eV higher (its largest move is O's 0.46 Å). That comparison is only on the relaxation's coarser k-points.", "The remaining notes are on the crystal's structure and ground state.", "The magnetic order is undecided, since the lowest states are too close to rank with confidence.", "Spin–orbit coupling takes the ground state's density of states at the Fermi level from 0.07 to 0.32 per eV per atom.", "Spin–orbit coupling takes the ground state's largest spin moment from 0.21 to 0.11 μB."]}, "run_times": {"this_property": ["The learned potential PET-OMat, relaxations of a supercell with a vacancy (101 atoms, 2 defect positions): 83 s on 16 vCPUs (Intel Xeon).", "r²SCAN relaxation in a fixed cell, 3 runs (8 k-points, spin-polarised): from 1.8 min (102 atoms, 7 steps) to 7.0 min (101 atoms, 14 steps) on 16 vCPUs (AMD EPYC), summing to 11 min.", "r²SCAN single point, 5 runs (101 atoms, spin-polarised): from 57 s (8 k-points) to 2.3 min (32 k-points) on 16 vCPUs (AMD EPYC), summing to 7.5 min.", "r²SCAN single point (34 atoms, 24 k-points, spin-polarised): 54 s on 4 vCPUs (Intel Xeon Platinum 8488C).", "Together these used 5.3 vCPU-hours.", "Its runs, timed or not, include those on the perfect crystal, but not any shared ones behind its element's energy."]}}